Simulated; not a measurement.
{"formula": "LaPt", "space_group": "Cmcm", "property": "relaxed structure and ground state", "method": {"name": "r²SCAN+D4", "program": "dft", "in_general": "The crystal is relaxed with density functional theory in a plane-wave PAW code, using r²SCAN+D4, with spin. That is r²SCAN, a meta-GGA functional, with the D4 correction for dispersion forces. DFT starts from a learned potential's guess (PET-MAD or PET-OMat) where that lies near the starting structure, and from the starting structure too where the guess goes far. A few collinear magnetic orders are tried wherever a moment survives, and the relaxation keeps the starting symmetry unless such an order lowers it. All this is at 0 K, for perfectly ordered crystals, without zero-point energy, spin–orbit coupling or a Hubbard U. D4 adds an attraction between pairs of atoms, whose strength goes by their elements, their numbers of neighbours and their estimated charges, and a term for triples. For many elements the pairs' strength can change abruptly with the number of neighbours, which put steps of up to 40 meV per atom in the energies of their measured crystals as we scaled the cells. Such steps turned up with Be, Na, Mg, K, Ca, Cr, Mn, Fe, Co, Ni, Rb, Sr, Tc, Ru, Pd, In, Sn, Cs, Ba, Eu, Re, Os, Tl and Pb, though seldom with some of them. Smaller ones, of up to about 7 meV per atom, also turned up with some of the other elements, most often Mo and W."}, "values": {"volume_Å3_per_atom": 25.05, "density_g_per_cm3": 11.07, "formation_energy_eV_per_atom": -1.255, "band_gap_eV": 0.0, "magnetic_order": "none"}, "structure": {"cell": {"a": 3.972, "b": 11.135, "c": 4.531}, "sites": [["La", "4c", 0, 0.1353, 0.25], ["Pt", "4c", 0, 0.408, 0.25]], "relaxed_in": "r²SCAN+D4", "starting_structure": "a calculated one from the Materials Project", "before_relaxation": {"space_group": "Cmcm", "cell": {"a": 3.985, "b": 11.166, "c": 4.546}, "sites": [["La", "4c", 0, 0.1356, 0.25], ["Pt", "4c", 0, 0.4088, 0.25]]}}, "notes_on_the_results": {"notes": ["Relaxed LaPt: space group Cmcm, 4 atoms in the primitive cell, 25.05 Å³ per atom, 11.07 g/cm³", "Neighbours: La has 7 Pt (1 at 3.04, 4 at 3.05 and 2 at 3.22 Å) and 8 La (2 at 3.77, 4 at 3.95 and 2 at 3.97 Å). Pt has 7 La (1 at 3.04, 4 at 3.05 and 2 at 3.22 Å) and 2 Pt at 3.05 Å.", "Formation energy: −1.255 eV per atom, from double hcp La (space group P6_3/mmc) and fcc Pt (space group Fm-3m).", "Magnetism: no moments. No lower state came from starting with parallel or opposed spins.", "Band gap (r²SCAN+D4): none, so it is a metal. The density of states at the Fermi level, averaged over about 0.1 eV, is 0.74 per eV per atom."]}, "run_times": {"this_calculation": ["r²SCAN+D4 single point, 9 runs: from 5 s (4 atoms, 100 k-points, spin-polarised) to 16 s (8 atoms, 160 k-points, spin-polarised, light settings) on 4 vCPUs (AMD EPYC), summing to 85 s.", "r²SCAN+D4 single point, 2 runs (8 atoms, 192 k-points, spin-polarised, light settings): 7 to 24 s each on 16 vCPUs.", "r²SCAN+D4 relaxation (4 atoms, 420 k-points, 5 steps): 11 s on 4 vCPUs (AMD EPYC).", "r²SCAN+D4 relaxation (4 atoms, 2,112 k-points, 6 steps): 14 s on 16 vCPUs (AMD EPYC).", "r²SCAN+D4 single point with band energies (4 atoms, 480 k-points, bands at 358 k-points): 11 s on 4 vCPUs (AMD EPYC).", "Together these used 19 vCPU-minutes."]}}